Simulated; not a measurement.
{"formula": "Gd2SCl4", "space_group": "C2/c", "property": "infrared spectrum", "method": {"name": "r²SCAN, from the harmonic vibrations at Γ and the Born charges, with those charges from Berry phases, and with the electronic permittivity in HSE06", "program": "dft", "known_error": "In our tests of r²SCAN on 200 measured infrared and Raman lines of 41 crystals, half of the frequencies were within 1.6% and nine in ten within 7%, soft ones worst, but no intensity was compared with a measurement; none of those tests was on a magnet."}, "notes": ["By symmetry, the optical modes are 10Ag + 11Bg, seen in Raman spectra alone; and 9Au + 9Bu, seen in infrared spectra alone.", "Only a few kinds of bond are examined in naming a mode's motion, so it may also stretch others.", "The lines are at their harmonic, transverse frequencies. Stability away from Γ wasn't calculated. Intensities are areas, averaged over directions and for a mole of the formula as it's written. A relative one has the largest as 100, and is null where symmetry forbids the line. Brackets give the direction of the field that is absorbed. Only the main shares of the kinetic energy are given.", "The remaining notes are on the crystal's structure and ground state.", "The gap of a halide in r²SCAN is typically 25 to 35% too narrow, by our tests.", "r²SCAN can choose the wrong magnetic order, or give one to a crystal that really has none."], "caution": "Some of these results are doubtful; see the notes after them.", "values": {"infrared_active_lines": 18, "strongest_line_cm-1": 218, "its_intensity_km_per_mol": 489, "total_intensity_km_per_mol": 1933, "highest_polar_longitudinal_frequency_cm-1": 326, "lines": [{"frequency_cm-1": 52, "symmetry": "Bg", "relative_intensity": null, "raman_active": true, "kinetic_energy": "Gd 85%"}, {"frequency_cm-1": 61, "symmetry": "Au (∥ b)", "relative_intensity": 0, "raman_active": false, "kinetic_energy": "Gd 71%, Cl 24%"}, {"frequency_cm-1": 71, "symmetry": "Bu (⊥ b)", "relative_intensity": 20, "raman_active": false, "kinetic_energy": "Cl 64%, Gd 35%"}, {"frequency_cm-1": 73, "symmetry": "Ag", "relative_intensity": null, "raman_active": true, "kinetic_energy": "Cl 75%, Gd 24%"}, {"frequency_cm-1": 81, "symmetry": "Bg", "relative_intensity": null, "raman_active": true, "kinetic_energy": "Gd 88%"}, {"frequency_cm-1": 81, "symmetry": "Ag", "relative_intensity": null, "raman_active": true, "kinetic_energy": "Gd 77%, Cl 22%"}, {"frequency_cm-1": 93, "symmetry": "Au (∥ b)", "relative_intensity": 17, "raman_active": false, "kinetic_energy": "Cl 86%"}, {"frequency_cm-1": 95, "symmetry": "Bg", "relative_intensity": null, "raman_active": true, "kinetic_energy": "Cl 67%, Gd 32%"}, {"frequency_cm-1": 96, "symmetry": "Ag", "relative_intensity": null, "raman_active": true, "kinetic_energy": "Cl 51%, Gd 49%"}, {"frequency_cm-1": 102, "symmetry": "Bu (⊥ b)", "relative_intensity": 18, "raman_active": false, "kinetic_energy": "Gd 66%, Cl 33%"}, {"frequency_cm-1": 116, "symmetry": "Au (∥ b)", "relative_intensity": 0, "raman_active": false, "kinetic_energy": "Cl 52%, Gd 47%"}, {"frequency_cm-1": 117, "symmetry": "Bg", "relative_intensity": null, "raman_active": true, "kinetic_energy": "Gd 57%, Cl 42%"}, {"frequency_cm-1": 120, "symmetry": "Bu (⊥ b)", "relative_intensity": 9, "raman_active": false, "kinetic_energy": "Cl 92%"}, {"frequency_cm-1": 127, "symmetry": "Ag", "relative_intensity": null, "raman_active": true, "kinetic_energy": "Gd 89%"}, {"frequency_cm-1": 137, "symmetry": "Bu (⊥ b)", "relative_intensity": 18, "raman_active": false, "kinetic_energy": "Cl 72%, Gd 28%"}, {"frequency_cm-1": 137, "symmetry": "Au (∥ b)", "relative_intensity": 18, "raman_active": false, "kinetic_energy": "Cl 74%, Gd 25%"}, {"frequency_cm-1": 145, "symmetry": "Ag", "relative_intensity": null, "raman_active": true, "kinetic_energy": "Cl 61%, Gd 37%"}, {"frequency_cm-1": 149, "symmetry": "Bg", "relative_intensity": null, "raman_active": true, "kinetic_energy": "Cl 76%, Gd 21%"}, {"frequency_cm-1": 154, "symmetry": "Bg", "relative_intensity": null, "raman_active": true, "kinetic_energy": "Cl 94%"}, {"frequency_cm-1": 156, "symmetry": "Au (∥ b)", "relative_intensity": 25, "raman_active": false, "kinetic_energy": "Cl 60%, Gd 39%"}, {"frequency_cm-1": 163, "symmetry": "Ag", "relative_intensity": null, "raman_active": true, "kinetic_energy": "Cl 99%"}, {"frequency_cm-1": 169, "symmetry": "Bu (⊥ b)", "relative_intensity": 37, "raman_active": false, "kinetic_energy": "Cl 89%", "motion": "stretches Gd–Cl"}, {"frequency_cm-1": 173, "symmetry": "Au (∥ b)", "relative_intensity": 0, "raman_active": false, "kinetic_energy": "Cl 79%, Gd 21%", "motion": "stretches Gd–Cl"}, {"frequency_cm-1": 178, "symmetry": "Bg", "relative_intensity": null, "raman_active": true, "kinetic_energy": "Cl 84%, S 16%", "motion": "stretches Gd–Cl"}, {"frequency_cm-1": 191, "symmetry": "Ag", "relative_intensity": null, "raman_active": true, "kinetic_energy": "Cl 92%", "motion": "stretches Gd–Cl"}, {"frequency_cm-1": 194, "symmetry": "Bu (⊥ b)", "relative_intensity": 48, "raman_active": false, "kinetic_energy": "Cl 79%", "motion": "stretches Gd–Cl"}, {"frequency_cm-1": 206, "symmetry": "Ag", "relative_intensity": null, "raman_active": true, "kinetic_energy": "Cl 55%, S 40%"}, {"frequency_cm-1": 217, "symmetry": "Au (∥ b)", "relative_intensity": 26, "raman_active": false, "kinetic_energy": "Cl 85%", "motion": "stretches Gd–Cl"}, {"frequency_cm-1": 218, "symmetry": "Bu (⊥ b)", "relative_intensity": 100, "raman_active": false, "kinetic_energy": "Cl 58%, S 28%", "motion": "stretches Gd–Cl"}, {"frequency_cm-1": 226, "symmetry": "Au (∥ b)", "relative_intensity": 34, "raman_active": false, "kinetic_energy": "Cl 53%, S 39%"}, {"frequency_cm-1": 228, "symmetry": "Bg", "relative_intensity": null, "raman_active": true, "kinetic_energy": "Cl 94%", "motion": "stretches Gd–Cl"}, {"frequency_cm-1": 229, "symmetry": "Ag", "relative_intensity": null, "raman_active": true, "kinetic_energy": "Cl 77%", "motion": "stretches Gd–Cl"}, {"frequency_cm-1": 232, "symmetry": "Bu (⊥ b)", "relative_intensity": 10, "raman_active": false, "kinetic_energy": "S 61%, Cl 37%", "motion": "stretches Gd–S"}, {"frequency_cm-1": 245, "symmetry": "Bg", "relative_intensity": null, "raman_active": true, "kinetic_energy": "Cl 67%, S 30%", "motion": "stretches Gd–Cl"}, {"frequency_cm-1": 259, "symmetry": "Ag", "relative_intensity": null, "raman_active": true, "kinetic_energy": "Cl 59%, S 37%", "motion": "stretches Gd–Cl"}, {"frequency_cm-1": 280, "symmetry": "Au (∥ b)", "relative_intensity": 3, "raman_active": false, "kinetic_energy": "Cl 59%, S 40%", "motion": "stretches Gd–Cl"}, {"frequency_cm-1": 280, "symmetry": "Bg", "relative_intensity": null, "raman_active": true, "kinetic_energy": "S 52%, Cl 45%"}, {"frequency_cm-1": 304, "symmetry": "Bg", "relative_intensity": null, "raman_active": true, "kinetic_energy": "S 92%", "motion": "stretches Gd–S"}, {"frequency_cm-1": 305, "symmetry": "Bu (⊥ b)", "relative_intensity": 12, "raman_active": false, "kinetic_energy": "S 80%, Cl 18%", "motion": "stretches Gd–S"}]}, "structure": {"cell": {"a": 15.255, "b": 6.374, "c": 6.949, "beta": 98.03}, "sites": [["Gd", "8f", 0.1076, 0.2055, 0.0777], ["S", "4e", 0, 0.9358, 0.25], ["Cl", "8f", 0.0899, 0.3992, 0.4222], ["Cl", "8f", 0.2191, 0.0809, 0.8192]], "relaxed_in": "r²SCAN", "starting_structure": "a calculated one from the Materials Project"}, "ground_state": {"method": "r²SCAN", "program": "dft", "energy_above_hull_meV_per_atom": 2, "magnetic_order": "antiferromagnetic", "kind_of_order_is_decided_in_this_method": false}, "notes_on_the_results": {"notes": ["Those differ slightly, which adds to the error of any difference between the runs, and can by itself fail a check.", "The field's k-mesh was a little too coarse. So HSE06's response is corrected by half of the change that PBEsol shows from that mesh to a converged one, since HSE06's electronic permittivity changed by about that share in our tests. Uncorrected, the mean electronic permittivity is 4.05. In our tests HSE06's electronic permittivity was 5% below the measured one in MnO, and 7 to 25% below PBEsol+U's in four oxides.", "The Born charges, as means over directions and each element's atoms, are 3.99 for Gd, −2.25 for S and −1.43 for Cl. A line's dipole needn't follow from the mean Born charges, since their principal values run from −2.99 to −1.80 for S and from −2.49 to −0.54 for Cl.", "The remaining notes are on the crystal's structure and ground state.", "Learned potentials relaxed some other structures of this formula and put them higher, and DFT didn't calculate them, so one may still be lower.", "The magnetic order is undecided, since the lowest states are too close to rank with confidence."]}, "run_times": {"this_property": ["r²SCAN finite-difference Γ-point phonons with their ground state (14 atoms, 36 k-points, spin-polarised): 6.1 min on 16 vCPUs (AMD EPYC).", "r²SCAN single point with Berry-phase polarisation, 22 runs (14 atoms, 4×4×4 k-mesh, spin-polarised): 15 to 43 s each on 16 vCPUs, summing to 8.8 min.", "HSE06 single point (14 atoms, 9 k-points, spin-polarised): 27 s on 16 vCPUs (AMD EPYC).", "HSE06 DFPT permittivity and Born charges with their ground state (14 atoms, 9 k-points, spin-polarised): 11 min on 32 vCPUs (AMD EPYC).", "PBEsol single point (14 atoms, 36 k-points, spin-polarised): 20 s on 4 vCPUs (AMD EPYC).", "PBEsol single point (14 atoms, 120 k-points, spin-polarised): 19 s on 16 vCPUs (AMD EPYC).", "PBEsol single point with band energies, 2 runs (14 atoms, 120 k-points, spin-polarised): 27 s (bands at 33 k-points) and 33 s (bands at 79 k-points) on 16 vCPUs (AMD EPYC).", "PBEsol DFPT permittivity and Born charges with their ground state (14 atoms, 9 k-points, spin-polarised): 50 s on 16 vCPUs (AMD EPYC).", "PBEsol DFPT permittivity and Born charges with their ground state (14 atoms, 48 k-points, further k-points of its own for the field's response, spin-polarised): 80 s on 16 vCPUs (AMD EPYC).", "Together these used 11 vCPU-hours."]}}